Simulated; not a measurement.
{"formula": "CdTiO3", "space_group": "Pmc2_1", "property": "electric field gradients and quadrupole couplings", "method": {"name": "r²SCAN", "program": "dft", "known_error": "In our tests on 74 crystals, 83 quadrupole couplings of various elements lay typically 10% from the measured ones, and within 25% four times in five, though small ones can be far off."}, "notes": ["The gradients are for atoms at rest. Vzz is the tensor's principal value of largest size. A coupling is the size of eQVzz/h, for the isotope's tabulated quadrupole moment Q (Stone, IAEA, INDC(NDS)-0833, 2021). A site's number counts its element's sites in the structure's order.", "The remaining notes are on the crystal's structure and ground state.", "A real form can lie above another if it is made at high pressure or temperature. DFT can also misrank two forms, as r²SCAN puts rutile above anatase, and hcp Co above bcc.", "The gap in r²SCAN is typically 20 to 30% too narrow, by our tests."], "caution": "The crystal's structure or ground state is in some doubt; see the notes after the results.", "structure": {"cell": {"a": 7.612, "b": 5.32, "c": 5.442}, "sites": [["Cd", "2a", 0, 0.2372, 0], ["Cd", "2b", 0.5, 0.2537, 0.0816], ["Ti", "4c", 0.2493, 0.2549, 0.5315], ["O", "2a", 0, 0.3424, 0.5796], ["O", "2b", 0.5, 0.1605, 0.5208], ["O", "4c", 0.2014, 0.0516, 0.2541], ["O", "4c", 0.2971, 0.4505, 0.8487]], "relaxed_in": "r²SCAN", "starting_structure": "a calculated one from the Materials Project"}, "values": {"sites": {"Cd1": {"Vzz_1e21_V_per_m2": -5.22, "asymmetry": 0.12}, "Cd2": {"Vzz_1e21_V_per_m2": -6.81, "asymmetry": 0.55}, "Ti": {"Vzz_1e21_V_per_m2": 0.81, "asymmetry": 0.47, "Vzz_axis": "at 46° to its shortest bond (to O)", "isotope": "49Ti", "quadrupole_coupling_size_MHz": 4.86, "highest_NQR_line_MHz": 1.02}, "O1": {"Vzz_1e21_V_per_m2": -1.71, "asymmetry": 0.35, "isotope": "17O", "quadrupole_coupling_size_MHz": 1.06, "highest_NQR_line_MHz": 0.31}, "O2": {"Vzz_1e21_V_per_m2": -1.5, "asymmetry": 0.49, "isotope": "17O", "quadrupole_coupling_size_MHz": 0.926, "highest_NQR_line_MHz": 0.266}, "O3": {"Vzz_1e21_V_per_m2": -0.75, "asymmetry": 0.43, "isotope": "17O", "quadrupole_coupling_size_MHz": 0.464, "highest_NQR_line_MHz": 0.135}, "O4": {"Vzz_1e21_V_per_m2": -1.0, "asymmetry": 0.74, "isotope": "17O", "quadrupole_coupling_size_MHz": 0.622, "highest_NQR_line_MHz": 0.172}}}, "ground_state": {"method": "r²SCAN", "program": "dft", "energy_above_hull_meV_per_atom": 26, "magnetic_order": "none"}, "notes_on_the_results": {"notes": ["The remaining notes are on the crystal's structure and ground state.", "The crystal lies 26 meV per atom above another structure of this formula, one from the Materials Project in space group R-3."]}, "run_times": {"this_property": ["r²SCAN single point with electric field gradients (20 atoms, 200 k-points): 37 s on 4 vCPUs (AMD EPYC)."]}}